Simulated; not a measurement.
{"formula": "Ca4Mg2Ag5", "space_group": "Ibam", "property": "Bader charges", "method": {"name": "r²SCAN, with Bader's analysis of the density", "program": "our DFT code", "known_error": "In our tests on over 100 crystals, our DFT code's and VASP's mean charges of an element differed by 0.01 e in the median, and by about 0.3 e at most, in perchlorates, where our DFT code's match a calculation with all the electrons."}, "notes": ["Sites are numbered by element in the order of the structure's list, and are given only where an element's atoms differ by 0.05 e or more.", "A Bader charge is not an oxidation state: in a salt it's usually smaller, and in an alloy it also counts how the atoms share the space.", "Our own script averages the atoms' charges, and gives any maximum of the density on a bond between two like atoms of a non-metal or metalloid to those atoms.", "Electrons between the atoms, as in an electride, count as an atom's unless the density has a maximum there."], "values": {"mean_charges_e": {"Ca": 1.33, "Mg": 1.33, "Ag": -1.59}, "charges_of_unlike_sites_e": {"Ag1": -1.33, "Ag2": -1.4, "Ag3": -1.92}, "mean_basin_volumes_Å3": {"Ca": 15.5, "Mg": 8.8, "Ag": 36.9}}, "structure": {"cell": {"a": 9.206, "b": 19.616, "c": 5.844}, "sites": [["Ca", "8j", 0.1262, 0.1524, 0], ["Ca", "8j", 0.2371, 0.436, 0], ["Mg", "8g", 0, 0.3062, 0.25], ["Ag", "4a", 0, 0, 0.25], ["Ag", "8j", 0.0794, 0.5702, 0], ["Ag", "8j", 0.2035, 0.7825, 0]], "relaxed_in": "r²SCAN", "starting_structure": "a calculated one from the Alexandria database"}, "ground_state": {"method": "r²SCAN", "program": "our DFT code", "energy_above_hull_meV_per_atom": 52, "magnetic_order": "none"}, "run_times": {"this_property": ["Our DFT code, r²SCAN single point with Bader charges (22 atoms, 200 k-points): 50 s on 16 vCPUs (Intel Xeon)."]}}